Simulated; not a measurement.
{"formula": "C11H24N2O4", "space_group": "P1", "property": "Bader charges", "method": {"name": "r²SCAN+rVV10, with Bader's analysis of the density", "program": "our DFT code", "known_error": "In our tests on over 100 crystals, our DFT code's and VASP's mean charges of an element differed by 0.01 e in the median, and by about 0.3 e at most, in perchlorates, where our DFT code's match a calculation with all the electrons."}, "notes": ["Sites are numbered by element in the order of the structure's list, and are given only where an element's atoms differ by 0.05 e or more.", "A Bader charge is not an oxidation state: in a salt it's usually smaller, and in an alloy it also counts how the atoms share the space.", "Our own script averages the atoms' charges, and gives any maximum of the density on a bond between two like atoms of a non-metal or metalloid to those atoms.", "The remaining notes are on the crystal's structure and ground state.", "In a crystal of molecules, the gap in r²SCAN+rVV10 was typically 35 to 45% narrower than by G₀W₀ in our tests."], "structure": {"cell": {"a": 5.057, "b": 5.377, "c": 12.758, "alpha": 92.43, "beta": 98.58, "gamma": 112.78}, "sites": [["C", "1a", 0, 0, 0], ["C", "1a", -0.0107, 0.8785, 0.8081], ["C", "1a", 0.467, 0.2325, 0.2909], ["C", "1a", 0.5583, 0.6253, 0.894], ["C", "1a", 0.5957, 0.241, 0.4082], ["C", "1a", 0.6072, 0.9683, 0.432], ["C", "1a", 0.6684, 0.2257, 0.2139], ["C", "1a", 0.8058, 0.899, 0.8905], ["C", "1a", 0.8391, 0.1398, 0.6682], ["C", "1a", 0.8514, 0.8671, 0.692], ["C", "1a", 0.9101, 0.5035, 0.2122], ["H", "1a", 0.0546, 0.4946, 0.1577], ["H", "1a", 0.0421, 0.5863, 0.2913], ["H", "1a", 0.0302, 0.6074, 0.6297], ["H", "1a", 0.0313, 0.6943, 0.8163], ["H", "1a", 0.1045, 0.8612, 0.0228], ["H", "1a", 0.1716, 0.201, 1.0004], ["H", "1a", 0.2016, 0.0506, 0.8236], ["H", "1a", 0.1912, 0.1658, 0.4511], ["H", "1a", 0.2521, 0.9404, 0.6466], ["H", "1a", 0.2584, 0.0565, 0.2718], ["H", "1a", 0.4138, 0.4994, 0.4693], ["H", "1a", 0.4196, 0.4138, 0.283], ["H", "1a", 0.4682, 0.2828, 0.5545], ["H", "1a", 0.4192, 0.6441, 0.9491], ["H", "1a", 0.4219, 0.5396, 0.8158], ["H", "1a", 0.5378, 0.1538, 0.1339], ["H", "1a", 0.6482, 0.4794, 0.922], ["H", "1a", 0.6326, 0.7059, 0.6732], ["H", "1a", 0.7121, 0.0463, 0.8682], ["H", "1a", 0.761, 0.0773, 0.2351], ["H", "1a", 0.8165, 0.6475, 0.1857], ["H", "1a", 0.8142, 0.4021, 0.4286], ["H", "1a", 0.8742, 0.0109, 0.0612], ["H", "1a", 0.9724, 0.8229, 0.5442], ["O", "1a", 0.0564, 0.3087, 0.6369], ["O", "1a", 0.3912, 0.8003, 0.4643], ["O", "1a", 0.6172, 0.1796, 0.683], ["O", "1a", 0.828, 0.9272, 0.4165], ["N", "1a", 0.0357, 0.8046, 0.6234], ["N", "1a", 0.4074, 0.3019, 0.4753]], "relaxed_in": "r²SCAN+rVV10", "starting_structure": "a measured one from the Crystallography Open Database"}, "values": {"mean_charges_e": {"C": 0.38, "H": 0.14, "O": -1.28, "N": -1.18}, "charges_of_unlike_sites_e": {"C1": -0.02, "C2": 0.01, "C3": 0.02, "C4": -0.02, "C5": 0.3, "C6": 1.74, "C7": 0.03, "C8": 0.07, "C9": 1.74, "C10": 0.3, "C11": -0.02, "H1": -0.01, "H2": 0.03, "H3": 0.53, "H4": 0.02, "H5": -0.01, "H6": 0.0, "H7": 0.02, "H8": 0.51, "H9": 0.51, "H10": 0.02, "H11": 0.53, "H12": 0.02, "H13": 0.49, "H14": -0.01, "H15": 0.03, "H16": 0.0, "H17": 0.0, "H18": 0.07, "H19": 0.01, "H20": 0.01, "H21": 0.0, "H22": 0.06, "H23": 0.01, "H24": 0.49}, "mean_basin_volumes_Å3": {"C": 7.6, "H": 5.7, "O": 15.8, "N": 11.9}}, "ground_state": {"method": "r²SCAN+rVV10", "program": "our DFT code", "energy_above_hull_meV_per_atom": 65, "magnetic_order": "none"}, "notes_on_the_results": {"notes": ["The basins leave out 2% of the cell, where the density is under 0.001 electrons per bohr³.", "The remaining notes are on the crystal's structure and ground state.", "Its volume ends 6% smaller than in the measured structure from which it began. The calculation leaves out thermal and zero-point expansion."]}, "run_times": {"this_property": ["Our DFT code, r²SCAN+rVV10 single point with Bader charges (41 atoms, 160 k-points): 31 s on 16 vCPUs (Intel Xeon)."]}}